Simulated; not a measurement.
{"formula": "CaWB4", "space_group": "Pbam", "property": "Bader charges", "method": {"name": "r²SCAN, with Bader's analysis of the density", "program": "our DFT code", "known_error": "In our tests on over 100 crystals, our DFT code's and VASP's mean charges of an element differed by 0.01 e in the median, and by about 0.3 e at most, in perchlorates, where our DFT code's match a calculation with all the electrons."}, "notes": ["Sites are numbered by element in the order of the structure's list, and are given only where an element's atoms differ by 0.05 e or more.", "A Bader charge is not an oxidation state: in a salt it's usually smaller, and in an alloy it also counts how the atoms share the space.", "Our own script averages the atoms' charges, and gives any maximum of the density on a bond between two like atoms of a non-metal or metalloid to those atoms.", "Electrons between the atoms, as in an electride, count as an atom's unless the density has a maximum there.", "The values leave out spin–orbit coupling."], "caution": "The crystal's structure or ground state is in some doubt; see the notes after the results.", "structure": {"cell": {"a": 6.15, "b": 11.89, "c": 3.455}, "sites": [["Ca", "4g", 0.1248, 0.1509, 0], ["W", "4g", 0.1296, 0.4149, 0], ["B", "4h", 0.0232, 0.6936, 0.5], ["B", "4h", 0.1166, 0.5481, 0.5], ["B", "4h", 0.1328, 0.9683, 0.5], ["B", "4h", 0.209, 0.8137, 0.5]], "relaxed_in": "r²SCAN", "starting_structure": "a calculated one from the Alexandria database"}, "values": {"mean_charges_e": {"Ca": 1.36, "W": 0.97, "B": -0.58}, "charges_of_unlike_sites_e": {"B1": -0.53, "B2": -0.71, "B3": -0.51, "B4": -0.59}, "mean_basin_volumes_Å3": {"Ca": 10.9, "W": 13.6, "B": 9.7}}, "ground_state": {"method": "r²SCAN", "program": "our DFT code", "energy_above_hull_meV_per_atom": 49, "magnetic_order": "none"}, "notes_on_the_results": {"notes": ["The remaining notes are on the crystal's structure and ground state.", "The ground state's bands, in r²SCAN, touch or overlap only slightly, and that functional can close a real gap."]}, "run_times": {"this_property": ["Our DFT code, r²SCAN single point with Bader charges (24 atoms, 360 k-points): 29 s on 16 vCPUs (Intel Xeon)."]}}